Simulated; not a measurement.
{"formula": "InSbSe3", "space_group": "Cmc2_1", "property": "infrared spectrum", "method": {"name": "r²SCAN+rVV10, from the harmonic vibrations at Γ and the Born charges, with the response to a field in r²SCAN", "program": "dft", "known_error": "In our tests of r²SCAN on 200 measured infrared and Raman lines of 41 crystals, half of the frequencies were within 1.6% and nine in ten within 7%, soft ones worst, but no intensity was compared with a measurement."}, "notes": ["By symmetry, the optical modes are 5A2, seen in Raman spectra alone; and 9A1 + 4B1 + 9B2, seen in both Raman and infrared spectra.", "Only a few kinds of bond are examined in naming a mode's motion, so it may also stretch others.", "The lines are at their harmonic, transverse frequencies. Stability away from Γ wasn't calculated. Intensities are areas, averaged over directions and for a mole of the formula as it's written. A relative one has the largest as 100, and is null where symmetry forbids the line. Brackets give the direction of the field that is absorbed. Only the main shares of the kinetic energy are given.", "The values leave out spin–orbit coupling."], "caution": "Some of these results are doubtful; see the notes after them.", "values": {"infrared_active_lines": 22, "strongest_line_cm-1": 140, "its_intensity_km_per_mol": 454, "total_intensity_km_per_mol": 1716, "highest_polar_longitudinal_frequency_cm-1": 225, "lines": [{"frequency_cm-1": 33, "symmetry": "B2 (∥ b)", "relative_intensity": 0, "raman_active": true, "kinetic_energy": "In 45%, Se 32%, Sb 23%"}, {"frequency_cm-1": 43, "symmetry": "A2", "relative_intensity": null, "raman_active": true, "kinetic_energy": "In 37%, Se 36%, Sb 26%"}, {"frequency_cm-1": 47, "symmetry": "A1 (∥ c)", "relative_intensity": 1, "raman_active": true, "kinetic_energy": "In 39%, Se 36%, Sb 25%"}, {"frequency_cm-1": 61, "symmetry": "A2", "relative_intensity": null, "raman_active": true, "kinetic_energy": "Sb 46%, Se 34%, In 21%"}, {"frequency_cm-1": 70, "symmetry": "B2 (∥ b)", "relative_intensity": 0, "raman_active": true, "kinetic_energy": "Sb 39%, In 37%, Se 24%"}, {"frequency_cm-1": 75, "symmetry": "B1 (∥ a)", "relative_intensity": 2, "raman_active": true, "kinetic_energy": "Sb 42%, In 29%, Se 28%"}, {"frequency_cm-1": 79, "symmetry": "A1 (∥ c)", "relative_intensity": 22, "raman_active": true, "kinetic_energy": "Se 60%, In 22%, Sb 18%"}, {"frequency_cm-1": 88, "symmetry": "A1 (∥ c)", "relative_intensity": 14, "raman_active": true, "kinetic_energy": "Se 51%, Sb 26%, In 23%"}, {"frequency_cm-1": 98, "symmetry": "B1 (∥ a)", "relative_intensity": 76, "raman_active": true, "kinetic_energy": "Se 86%", "motion": "stretches Sb–Se and In–Se"}, {"frequency_cm-1": 101, "symmetry": "B2 (∥ b)", "relative_intensity": 0, "raman_active": true, "kinetic_energy": "Se 54%, Sb 27%, In 19%"}, {"frequency_cm-1": 105, "symmetry": "A1 (∥ c)", "relative_intensity": 10, "raman_active": true, "kinetic_energy": "Se 64%, In 24%"}, {"frequency_cm-1": 108, "symmetry": "A2", "relative_intensity": null, "raman_active": true, "kinetic_energy": "Se 85%", "motion": "stretches Sb–Se"}, {"frequency_cm-1": 120, "symmetry": "A1 (∥ c)", "relative_intensity": 68, "raman_active": true, "kinetic_energy": "Se 71%, Sb 17%", "motion": "stretches In–Se and Sb–Se"}, {"frequency_cm-1": 123, "symmetry": "B2 (∥ b)", "relative_intensity": 2, "raman_active": true, "kinetic_energy": "Se 78%", "motion": "stretches Sb–Se"}, {"frequency_cm-1": 129, "symmetry": "B2 (∥ b)", "relative_intensity": 0, "raman_active": true, "kinetic_energy": "Se 83%", "motion": "stretches In–Se"}, {"frequency_cm-1": 140, "symmetry": "A2", "relative_intensity": null, "raman_active": true, "kinetic_energy": "Se 79%", "motion": "stretches Sb–Se and In–Se"}, {"frequency_cm-1": 140, "symmetry": "B1 (∥ a)", "relative_intensity": 100, "raman_active": true, "kinetic_energy": "Se 72%, Sb 18%", "motion": "stretches Sb–Se"}, {"frequency_cm-1": 141, "symmetry": "A1 (∥ c)", "relative_intensity": 6, "raman_active": true, "kinetic_energy": "Se 86%", "motion": "stretches In–Se and Sb–Se"}, {"frequency_cm-1": 155, "symmetry": "B2 (∥ b)", "relative_intensity": 8, "raman_active": true, "kinetic_energy": "Se 92%", "motion": "stretches In–Se"}, {"frequency_cm-1": 157, "symmetry": "B1 (∥ a)", "relative_intensity": 11, "raman_active": true, "kinetic_energy": "Se 64%, In 34%", "motion": "stretches In–Se"}, {"frequency_cm-1": 158, "symmetry": "A2", "relative_intensity": null, "raman_active": true, "kinetic_energy": "Se 66%, In 28%", "motion": "stretches In–Se"}, {"frequency_cm-1": 161, "symmetry": "A1 (∥ c)", "relative_intensity": 19, "raman_active": true, "kinetic_energy": "Se 82%", "motion": "stretches In–Se and Sb–Se"}, {"frequency_cm-1": 163, "symmetry": "B2 (∥ b)", "relative_intensity": 0, "raman_active": true, "kinetic_energy": "Se 87%"}, {"frequency_cm-1": 187, "symmetry": "A1 (∥ c)", "relative_intensity": 14, "raman_active": true, "kinetic_energy": "Se 50%, Sb 35%", "motion": "stretches Sb–Se"}, {"frequency_cm-1": 202, "symmetry": "B2 (∥ b)", "relative_intensity": 8, "raman_active": true, "kinetic_energy": "Se 42%, In 30%, Sb 28%", "motion": "stretches In–Se and Sb–Se"}, {"frequency_cm-1": 213, "symmetry": "B2 (∥ b)", "relative_intensity": 13, "raman_active": true, "kinetic_energy": "Se 58%, Sb 38%", "motion": "stretches Sb–Se"}, {"frequency_cm-1": 225, "symmetry": "A1 (∥ c)", "relative_intensity": 0, "raman_active": true, "kinetic_energy": "Se 49%, Sb 35%, In 16%", "motion": "stretches Sb–Se"}]}, "structure": {"cell": {"a": 3.953, "b": 19.818, "c": 6.822}, "sites": [["In", "4a", 0, 0.1587, 0], ["Sb", "4a", 0, 0.3515, 0.0042], ["Se", "4a", 0, 0.0749, 0.6716], ["Se", "4a", 0, 0.2541, 0.3499], ["Se", "4a", 0, 0.4169, 0.6603]], "relaxed_in": "r²SCAN+rVV10", "starting_structure": "a calculated one from the Alexandria database"}, "ground_state": {"method": "r²SCAN+rVV10", "program": "dft", "energy_above_hull_meV_per_atom": 22, "magnetic_order": "none"}, "notes_on_the_results": {"notes": ["The Born charges, as means over directions and each element's atoms, are 3.56 for In, 4.09 for Sb and −2.55 for Se. A line's dipole needn't follow from the mean Born charges, since their principal values run from 1.93 to 4.51 for In, from 1.96 to 5.69 for Sb and from −4.30 to −0.72 for Se.", "In this method a strain lowers the structure's energy, so it is mechanically unstable, and these values are for it undistorted.", "The remaining notes are on the crystal's structure and ground state.", "The crystal lies 22 meV per atom above another structure of this formula, one from the Materials Project in space group Pnma.", "In r²SCAN+rVV10, a gap as narrow as this crystal's is often half the real one, or less."]}, "run_times": {"this_property": ["r²SCAN+rVV10 finite-difference Γ-point phonons with their ground state (10 atoms, 135 k-points): 2.5 min on 16 vCPUs (AMD EPYC).", "r²SCAN DFPT permittivity and Born charges with their ground state (10 atoms, 135 k-points, further k-points of its own for the field's response): 67 s on 16 vCPUs (AMD EPYC).", "Together these used 57 vCPU-minutes."]}}